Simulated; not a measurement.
{"formula": "RbSnSbSe3", "space_group": "P2_1/m", "property": "orbital make-up of the electronic states", "method": {"name": "r²SCAN+rVV10, with Löwdin's projections of the states", "program": "our DFT code", "known_error": "In our tests on 61 crystals, our DFT code and VASP agreed within 0.05 eV on a centre and 1 point on a share nine times in ten, but another choice of orbitals often changes a share by 10 to 60% of itself, and typically moves a centre by 0.1 eV, or by 0.3 for an early metal's d and 0.7 for a metal's p."}, "notes": ["Our DFT code projects the states on free atoms' orbitals, made orthogonal by Löwdin's method, and our own script averages over energy, so counts and shares are approximate.", "A shell's centre is the mean energy of the middle 80% of its filled states, over all its element's atoms, and its marks are the means around their 10% and 90% points. Its count includes its share of the bonds, so a formally empty shell has one too.", "Energies are from the valence-band top, and states are counted down to −17 eV. A shell may have gaps between its marks, so its centre is a mean and needn't be a level. Weight in a distant band can pull a mark far out, and the centre too.", "The shares of the highest filled and the lowest empty state are means over any states that are degenerate with them. Those within 0.3 eV can differ, since a flatter band nearby can outweigh that state.", "The rest of the states lies in shells that aren't named, such as most elements' outer s, or in no orbital, as between the atoms. Most metals' empty p shells aren't projected on, so their neighbours' counts and shares take in part of that weight.", "These states are calculated without spin–orbit coupling, which would split Rb 4p, Sb 5p, Se 4p and Sn 5p.", "The remaining notes are on the crystal's structure and ground state.", "Without spin–orbit coupling, a narrow gap in r²SCAN+rVV10 of a compound of Sb, Te, Hg or Tl can be too wide as well as too narrow."], "values": {"filled_shells": {"Rb 4p": {"electrons_per_atom": 6.0, "centre_eV": -11.71, "lower_mark_eV": -11.8, "upper_mark_eV": -11.6}, "Sn 5s": {"electrons_per_atom": 1.6, "centre_eV": -6.41, "lower_mark_eV": -10.3, "upper_mark_eV": -0.9}, "Sn 5p": {"electrons_per_atom": 2.1, "centre_eV": null, "lower_mark_eV": null, "upper_mark_eV": -1.2}, "Sb 5s": {"electrons_per_atom": 2.0, "centre_eV": -8.34, "lower_mark_eV": -12.5, "upper_mark_eV": -0.9}, "Sb 5p": {"electrons_per_atom": 2.4, "centre_eV": null, "lower_mark_eV": null, "upper_mark_eV": -2.7}, "Se 4p": {"electrons_per_atom": 4.6, "centre_eV": -2.71, "lower_mark_eV": -5.6, "upper_mark_eV": -1.0}}, "shares_within_0.3_eV_of_the_valence_band_top_percent": {"Se 4p": 56, "Sn 5s": 24, "Sn 5p": 11, "Sb 5p": 2, "Sb 5s": 2, "the rest": 6}, "shares_within_0.3_eV_of_the_conduction_band_bottom_percent": {"Sb 5p": 40, "Sn 5p": 17, "Se 4p": 16, "Sn 5s": 6, "the rest": 20}, "shares_of_the_highest_filled_state_percent": {"Se 4p": 53, "Sn 5s": 23, "Sn 5p": 14, "Sb 5p": 3, "Sb 5s": 2, "the rest": 5}, "shares_of_the_lowest_empty_state_percent": {"Sb 5p": 44, "Se 4p": 13, "Sn 5p": 11, "Sn 5s": 7, "the rest": 26}}, "structure": {"cell": {"a": 8.758, "b": 4.136, "c": 11.344, "beta": 110}, "sites": [["Rb", "2e", 0.2211, 0.25, 0.2623], ["Sn", "2e", 0.1434, 0.25, 0.5553], ["Sb", "2e", 0.629, 0.25, 0.1502], ["Se", "2e", 0.1248, 0.25, 0.7855], ["Se", "2e", 0.616, 0.25, 0.9073], ["Se", "2e", 0.6416, 0.25, 0.4217]], "relaxed_in": "r²SCAN+rVV10", "starting_structure": "a calculated one from the Alexandria database"}, "ground_state": {"method": "r²SCAN+rVV10", "program": "our DFT code", "energy_above_hull_meV_per_atom": 49, "magnetic_order": "none"}, "notes_on_the_results": {"notes": ["Part of Sn 5p lies far down, among the s bands, which pull its lower mark down to −11.9 eV, and can pull its centre too, which comes out at −3.99 eV, so neither is given as a value.", "Part of Sb 5p lies far down, among the s bands, which pull its lower mark down to −11.4 eV, and can pull its centre too, which comes out at −4.60 eV, so neither is given as a value.", "The highest energy at which Rb 4p holds most of the states is −11.58 eV, and the next band begins 1.90 eV above that."]}, "run_times": {"this_property": ["Our DFT code, r²SCAN+rVV10 single point with density of states (12 atoms, 84 k-points, 588-point k-mesh for the density of states): 51 s on 16 vCPUs (Intel Xeon)."]}}